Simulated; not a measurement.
{"formula": "PdSe6Cl2", "space_group": "P2_1/c", "property": "Bader charges", "method": {"name": "r²SCAN+rVV10, with Bader's analysis of the density", "program": "our DFT code", "known_error": "In our tests on over 100 crystals, our DFT code's and VASP's mean charges of an element differed by 0.01 e in the median, and by about 0.3 e at most, in perchlorates, where our DFT code's match a calculation with all the electrons."}, "notes": ["Sites are numbered by element in the order of the structure's list, and are given only where an element's atoms differ by 0.05 e or more.", "A Bader charge is not an oxidation state: in a salt it's usually smaller, and in an alloy it also counts how the atoms share the space.", "Our own script averages the atoms' charges, and gives any maximum of the density on a bond between two like atoms of a non-metal or metalloid to those atoms.", "The remaining notes are on the crystal's structure and ground state.", "In our tests on compounds of Rh, Ir, Pd, Pt or Au with oxygen or a halogen, the gap in r²SCAN+rVV10 was typically 30 to 50% narrower than HSE06's, which may itself be too wide."], "values": {"mean_charges_e": {"Pd": 0.46, "Se": 0.09, "Cl": -0.52}, "charges_of_unlike_sites_e": {"Se1": 0.05, "Se2": 0.13, "Se3": 0.1}, "mean_basin_volumes_Å3": {"Pd": 19.4, "Se": 26.4, "Cl": 27.6}}, "structure": {"cell": {"a": 4.291, "b": 8.493, "c": 12.96, "beta": 99.42}, "sites": [["Pd", "2a", 0, 0, 0], ["Se", "4e", 0.0243, 0.1346, 0.3581], ["Se", "4e", 0.1828, 0.7308, 0.9929], ["Se", "4e", 0.1805, 0.12, 0.6487], ["Cl", "4e", 0.3788, 0.0302, 0.1478]], "relaxed_in": "r²SCAN+rVV10", "starting_structure": "a calculated one from the Materials Project"}, "ground_state": {"method": "r²SCAN+rVV10", "program": "our DFT code", "energy_above_hull_meV_per_atom": 7, "magnetic_order": "none"}, "run_times": {"this_property": ["Our DFT code, r²SCAN+rVV10 single point with Bader charges (18 atoms, 84 k-points): 23 s on 16 vCPUs (Intel Xeon)."]}}